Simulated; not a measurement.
{"formula": "CaAg2Au", "space_group": "P2_1/c", "property": "electric field gradients and quadrupole couplings", "method": {"name": "r²SCAN", "program": "dft", "known_error": "These runs use's own PAW data, which differ from the ground state's."}, "notes": ["The gradients are for atoms at rest. Vzz is the tensor's principal value of largest size. A coupling is the size of eQVzz/h, for the isotope's tabulated quadrupole moment Q (Stone, IAEA, INDC(NDS)-0833, 2021). A site's number counts its element's sites in the structure's order.", "Spin–orbit coupling is left out, which can move the gradients at and beside Au. In our tests it moved some heavy elements' by next to nothing, and Bi's in Bi₂Se₃ by over half."], "caution": "Some of these results are doubtful; see the notes after them.", "values": {"sites": {"Ca": {"Vzz_1e21_V_per_m2": 1.32, "asymmetry": 0.9, "isotope": "43Ca", "quadrupole_coupling_size_MHz": 1.3, "highest_NQR_line_MHz": 0.254}, "Ag1": {"Vzz_1e21_V_per_m2": 11.7, "asymmetry": 0.21}, "Ag2": {"Vzz_1e21_V_per_m2": -5.1, "asymmetry": 0.77}, "Au": {"Vzz_1e21_V_per_m2": -16.9, "asymmetry": 0.59, "Vzz_axis": "towards a neighbouring Ag", "isotope": "197Au", "quadrupole_coupling_size_MHz": 224, "highest_NQR_line_MHz": 118}}}, "structure": {"cell": {"a": 5.343, "b": 8.486, "c": 8.899, "beta": 123.26}, "sites": [["Ca", "4e", 0.1387, 0.0755, 0.2477], ["Ag", "4e", 0.2682, 0.0813, 0.6548], ["Ag", "4e", 0.4199, 0.1492, 0.023], ["Au", "4e", 0.2122, 0.7474, 0.6101]], "relaxed_in": "r²SCAN", "starting_structure": "a calculated one from the Alexandria database"}, "ground_state": {"method": "r²SCAN", "program": "dft", "energy_above_hull_meV_per_atom": 43, "magnetic_order": "none"}, "notes_on_the_results": {"notes": ["By Löwdin's projections in the DFT code, Au's d orbitals hold 9.75 electrons, and dxy + dx²−y² − (dxz + dyz)/2 − dz² is +0.01, with z along the axis of Vzz. These counts move charge from anions to cations, so they compare only between sites with like neighbours, and to about 0.03 electron. A positive imbalance makes Vzz more positive, but uneven p orbitals, which aren't counted, often outweigh it.", "The gradient at Au is less sure than the known error says. Those of linear gold(I) were 11 to 38% too small, and those of square-planar gold(III) up to 1.9 mm/s off, most of all where the measured one is near zero.", "At Ca, Ag1 and Ag2, a coarser mesh of k-points may change the gradient by up to a quarter, or by 0.04 × 10²¹ V/m² where it is small.", "Where the asymmetry is near 1, Vzz's sign and axis say little."]}, "run_times": {"this_property": ["r²SCAN single point with electric field gradients (16 atoms, 588 k-points): 43 s on 16 vCPUs (Intel Xeon).", "r²SCAN single point with electric field gradients on a coarser k-mesh as a check (16 atoms, 270 k-points): 86 s on 4 vCPUs (Intel Xeon).", "r²SCAN single point (16 atoms, 270 k-points): 63 s on 16 vCPUs (Intel Xeon).", "Together these used 34 vCPU-minutes."]}}